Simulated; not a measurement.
{"formula": "Cs2MgGe3Se8", "space_group": "P2_12_12_1", "property": "the band gap in LAK, TASK, mTASK or HLE17, semilocal stand-ins for a hybrid", "method": {"name": "a meta-GGA made for gaps, starting from the crystal as relaxed in r²SCAN+rVV10", "program": "VASP 6.6.1", "settings": {"functional": "HLE17"}, "run_in": "HLE17", "in_general": "Each meta-GGA is self-consistent on the ground state's structure and magnetic order, without spin–orbit coupling. Against measured gaps, our mean signed errors for s–p semiconductors and for insulators over 4.5 eV were: TASK +0.1 and −0.5 eV, mTASK +0.4 and +0.5, LAK −0.2 and −2.4, HLE17 −0.3 and −1.7, and r²SCAN −0.6 and −2.5. All were low for oxides with empty d shells, and TASK averaged −0.7 in oxides and fluorides. VASP gives the levels, and our own scripts find the band edges. Any check in GPAW calls Libxc through a wrapper of our own for LAK and HLE17, and makes some of its PAW files afresh.", "caveats": ["HLE17's authors scaled its exchange and correlation empirically, partly to match semiconductors' measured band gaps, and this crystal may have been among those used."]}, "values": {"band_gap_in_HLE17_in_eV": 1.92, "excess_of_the_least_direct_gap_over_the_band_gap_in_HLE17_in_eV": 0}, "structure": {"cell": {"a": 7.677, "b": 12.608, "c": 17.796}, "sites": [["Cs", "4a", 0.2292, 0.1865, 0.3487], ["Cs", "4a", 0.243, 0.122, 0.947], ["Mg", "4a", 0.0151, 0.0013, 0.6531], ["Ge", "4a", 0.0136, 0.5252, 0.3459], ["Ge", "4a", 0.2363, 0.5527, 0.6767], ["Ge", "4a", 0.241, 0.5614, 0.0168], ["Se", "4a", -0.0026, 0.4007, 0.4496], ["Se", "4a", 0.0066, 0.9105, 0.2632], ["Se", "4a", 0.0074, 0.1247, 0.7679], ["Se", "4a", 0.0145, 0.1226, 0.5361], ["Se", "4a", 0.2203, 0.3688, 0.6409], ["Se", "4a", 0.2321, 0.1324, 0.151], ["Se", "4a", 0.2342, 0.3774, 0.0512], ["Se", "4a", 0.2397, 0.3703, 0.8427]], "relaxed_in": "r²SCAN+rVV10", "starting_structure": "a measured one from the Crystallography Open Database"}, "notes_on_the_results": {"notes": ["Band gap in HLE17, by VASP, on the structure that r²SCAN+rVV10 gave: 1.92 eV, direct, at Γ.", "Band gap in r²SCAN+rVV10 itself, by our DFT code in the ground state: 1.88 eV, direct, at Γ."]}, "run_times": {"this_calculation": ["VASP, HLE17 ground state and band-edge search (56 atoms, 8 k-points): 65 min on 60 vCPUs (AMD EPYC)."]}}